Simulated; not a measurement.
{"formula": "Ca3Ru2O7", "space_group": "Cmc2_1", "property": "phonon spectrum", "method": {"name": "harmonic phonons by finite displacements in r²SCAN", "program": "The DFT code for the forces and phonopy 4.13 for the interpolation, with our own scripts for the force constants and sums", "known_error": "In our tests on crystals that r²SCAN makes magnetic metals, the highest optical frequency at Γ, without any longitudinal shift, was typically 4% from the measured one and at worst 19% (12 crystals), but it gave a stable ferromagnet (hcp Co) a large imaginary mode in two programs."}, "notes": ["The force constants are from frozen waves at 6 distinct wavevectors, on a superlattice that is at least 10 Å across.", "The k-mesh stands for a supercell 39 Å across, and not the 48 or more that we aim at in a metal, to keep within our limits on one calculation's memory and time.", "The electrons are smeared by 0.15 eV, which weakens any anomaly that comes from the Fermi surface.", "The sums over the modes are given whether or not the crystal survives to each temperature, and leave out anharmonicity, thermal expansion, the electrons' part and the spins' part.", "The k-points can move a metal's low modes far: in our tests a denser mesh raised one by half in one metal, and made a large imaginary one real in another.", "The spectrum is that of this magnetic state, and weak moments that the real metal lacks could hide an instability.", "An instability that the Fermi surface causes between the calculated wavevectors could be missed, as could a weak one to a uniform strain.", "The Debye temperature is that of a Debye spectrum with the same mean frequency, and can lie far from the usual one, which rests on the sound waves.", "The dispersion's lines are in the reciprocal axes of the conventional cell, and run from Γ up to the wave that doubles the primitive cell. A point with * is interpolated, which is least sure for the lowest branches, and can make a real mode imaginary.", "Wavevectors q are in the reciprocal axes of the conventional cell.", "The remaining notes are on the crystal's structure and ground state.", "Without a U, r²SCAN can turn an insulating oxide or halide with moments into a metal.", "r²SCAN can give a metal moments that are too large, or that the real one lacks, and can choose the wrong order."], "caution": "Some of these results are doubtful; see the notes after them.", "values": {"has_imaginary_modes": false, "highest_frequency_cm-1": 629, "optical_frequencies_at_gamma_cm-1": [101, 106, 143, 147, 152, 161, 166, 173, 175, 178, 187, 194, 199, 199, 214, 215, 218, 218, 224, 224, 232, 232, 236, 244, 245, 247, 257, 268, 269, 271, 272, 284, 285, 301, 305, 306, 306, 310, 311, 324, 329, 332, 343, 373, 380, 380, 385, 391, 393, 404, 404, 414, 415, 416, 418, 444, 456, 489, 505, 523, 532, 541, 547, 559, 567, 570, 612, 621, 629], "frequencies_at_zone_boundary_cm-1": {"q = (1, 0, 0)": [56, 59, 64, 73, 105, 139, 150, 151, 156, 158, 169, 172, 182, 183, 194, 194, 202, 202, 208, 217, 221, 223, 224, 226, 239, 242, 252, 255, 256, 259, 266, 271, 272, 273, 277, 283, 293, 300, 301, 313, 314, 317, 329, 332, 337, 354, 366, 370, 374, 377, 396, 397, 401, 406, 408, 412, 416, 420, 435, 457, 503, 526, 530, 530, 538, 547, 560, 567, 568, 611, 621, 623], "q = (1/2, 1/2, 0)": [64, 88, 114, 117, 122, 123, 130, 131, 142, 148, 155, 160, 162, 166, 191, 194, 202, 202, 210, 210, 219, 219, 229, 231, 239, 244, 250, 251, 253, 259, 262, 262, 273, 278, 284, 288, 300, 305, 327, 329, 336, 342, 357, 358, 362, 368, 370, 374, 376, 389, 393, 406, 407, 412, 416, 437, 442, 460, 503, 514, 532, 538, 554, 559, 566, 572, 575, 584, 593, 594, 602, 619], "q = (0, 0, 1/2)": [86, 86, 108, 108, 115, 115, 125, 125, 150, 150, 154, 154, 177, 177, 183, 183, 190, 190, 210, 210, 222, 222, 240, 240, 249, 249, 260, 260, 265, 265, 276, 276, 278, 278, 303, 303, 304, 304, 314, 314, 319, 319, 357, 357, 357, 357, 386, 386, 389, 389, 406, 406, 416, 416, 427, 427, 437, 437, 484, 484, 540, 540, 548, 548, 563, 563, 584, 584, 598, 598, 606, 606], "q = (1, 0, 1/2)": [93, 93, 116, 116, 119, 119, 128, 128, 137, 137, 158, 158, 181, 181, 183, 183, 203, 203, 212, 212, 221, 221, 231, 231, 239, 239, 246, 246, 265, 265, 273, 273, 282, 282, 299, 299, 305, 305, 315, 315, 328, 328, 352, 352, 356, 356, 385, 385, 399, 399, 406, 406, 413, 413, 422, 422, 435, 435, 520, 520, 522, 522, 554, 554, 561, 561, 582, 582, 599, 599, 603, 603], "q = (1/2, 1/2, 1/2)": [95, 95, 102, 102, 122, 122, 132, 132, 143, 143, 151, 151, 158, 158, 175, 175, 187, 187, 192, 192, 202, 202, 212, 212, 226, 226, 231, 231, 266, 266, 286, 286, 290, 290, 311, 311, 319, 319, 334, 334, 336, 336, 357, 357, 362, 362, 365, 365, 406, 406, 408, 408, 435, 435, 447, 447, 468, 468, 527, 527, 534, 534, 536, 536, 555, 555, 564, 564, 585, 585, 619, 619]}, "dispersion_cm-1": {"(ζ, 0, 0)": {"ζ = 0": [0, 0, 0, 101, 106, 143, 147, 152, 161, 166, 173, 175, 178, 187, 194, 199, 199, 214, 215, 218, 218, 224, 224, 232, 232, 236, 244, 245, 247, 257, 268, 269, 271, 272, 284, 285, 301, 305, 306, 306, 310, 311, 324, 329, 332, 343, 373, 380, 380, 385, 391, 393, 404, 404, 414, 415, 416, 418, 444, 456, 489, 505, 523, 532, 541, 547, 559, 567, 570, 612, 621, 629], "ζ = 1/2*": [31, 32, 62, 88, 93, 146, 152, 155, 155, 169, 170, 175, 179, 183, 186, 194, 199, 210, 213, 220, 221, 223, 224, 227, 236, 244, 247, 249, 251, 254, 266, 269, 274, 275, 282, 283, 296, 303, 304, 307, 311, 316, 329, 331, 334, 347, 370, 376, 379, 380, 392, 396, 402, 405, 410, 414, 418, 419, 439, 456, 501, 509, 526, 532, 540, 547, 560, 567, 570, 612, 621, 626], "ζ = 1": [56, 59, 64, 73, 105, 139, 150, 151, 156, 158, 169, 172, 182, 183, 194, 194, 202, 202, 208, 217, 221, 223, 224, 226, 239, 242, 252, 255, 256, 259, 266, 271, 272, 273, 277, 283, 293, 300, 301, 313, 314, 317, 329, 332, 337, 354, 366, 370, 374, 377, 396, 397, 401, 406, 408, 412, 416, 420, 435, 457, 503, 526, 530, 530, 538, 547, 560, 567, 568, 611, 621, 623]}, "(0, ζ, 0)": {"ζ = 0": [0, 0, 0, 101, 106, 143, 147, 152, 161, 166, 173, 175, 178, 187, 194, 199, 199, 214, 215, 218, 218, 224, 224, 232, 232, 236, 244, 245, 247, 257, 268, 269, 271, 272, 284, 285, 301, 305, 306, 306, 310, 311, 324, 329, 332, 343, 373, 380, 380, 385, 391, 393, 404, 404, 414, 415, 416, 418, 444, 456, 489, 505, 523, 532, 541, 547, 559, 567, 570, 612, 621, 629], "ζ = 1/2*": [62, 97, 103, 116, 124, 127, 129, 134, 136, 147, 152, 163, 167, 170, 190, 190, 201, 201, 209, 215, 219, 219, 229, 235, 236, 242, 245, 253, 254, 255, 265, 271, 276, 276, 282, 284, 302, 304, 328, 328, 334, 348, 353, 358, 364, 367, 369, 374, 375, 390, 393, 407, 407, 412, 416, 437, 443, 461, 494, 523, 528, 540, 554, 559, 566, 573, 574, 582, 594, 595, 602, 619], "ζ = 1": [56, 59, 64, 73, 105, 139, 150, 151, 156, 158, 169, 172, 182, 183, 194, 194, 202, 202, 208, 217, 221, 223, 224, 226, 239, 242, 252, 255, 256, 259, 266, 271, 272, 273, 277, 283, 293, 300, 301, 313, 314, 317, 329, 332, 337, 354, 366, 370, 374, 377, 396, 397, 401, 406, 408, 412, 416, 420, 435, 457, 503, 526, 530, 530, 538, 547, 560, 567, 568, 611, 621, 623]}, "(0, 0, ζ)": {"ζ = 0": [0, 0, 0, 101, 106, 143, 147, 152, 161, 166, 173, 175, 178, 187, 194, 199, 199, 214, 215, 218, 218, 224, 224, 232, 232, 236, 244, 245, 247, 257, 268, 269, 271, 272, 284, 285, 301, 305, 306, 306, 310, 311, 324, 329, 332, 343, 373, 380, 380, 385, 391, 393, 404, 404, 414, 415, 416, 418, 444, 456, 489, 505, 523, 532, 541, 547, 559, 567, 570, 612, 621, 629], "ζ = 1/4*": [56, 69, 102, 110, 116, 128, 133, 138, 138, 153, 153, 160, 167, 185, 185, 192, 201, 206, 214, 219, 221, 221, 224, 231, 237, 243, 257, 258, 262, 268, 277, 277, 277, 289, 289, 297, 299, 302, 305, 311, 316, 319, 342, 343, 346, 362, 363, 383, 390, 391, 394, 404, 407, 417, 417, 418, 427, 429, 447, 485, 489, 523, 536, 542, 550, 559, 567, 581, 584, 611, 613, 619], "ζ = 1/2": [86, 86, 108, 108, 115, 115, 125, 125, 150, 150, 154, 154, 177, 177, 183, 183, 190, 190, 210, 210, 222, 222, 240, 240, 249, 249, 260, 260, 265, 265, 276, 276, 278, 278, 303, 303, 304, 304, 314, 314, 319, 319, 357, 357, 357, 357, 386, 386, 389, 389, 406, 406, 416, 416, 427, 427, 437, 437, 484, 484, 540, 540, 548, 548, 563, 563, 584, 584, 598, 598, 606, 606]}}, "density_of_states": {"bin_width_cm-1": 40, "percent_of_modes": [0, 1, 5, 9, 10, 10, 9, 10, 8, 8, 8, 3, 2, 7, 6, 4]}, "mean_frequency_cm-1": 321, "mean_frequency_by_element_cm-1": {"Ca": 212, "Ru": 245, "O": 390}, "debye_temperature_of_the_mean_frequency_K": 616, "widest_gap_cm-1": 0, "zero_point_energy_meV_per_atom": 59.7, "vibrational_free_energy_meV_per_atom": {"50 K": 60, "100 K": 58, "200 K": 50, "298 K": 33, "600 K": -55, "1000 K": -229}, "vibrational_entropy_J_per_K_mol_atoms": {"50 K": 0.8, "100 K": 4.1, "200 K": 12.5, "298 K": 19.8, "600 K": 35.3, "1000 K": 47.6}, "isochoric_heat_capacity_J_per_K_mol_atoms": {"50 K": 2.3, "100 K": 8.0, "200 K": 16.3, "298 K": 20.1, "600 K": 23.5, "1000 K": 24.4}, "isochoric_specific_heat_at_298_K_J_per_g_K": 0.555, "mean_on_site_force_constant_N_per_m": {"Ca": 121, "Ru": 443, "O": 162}, "rms_displacement_along_one_axis_at_298_K_Å": {"Ca": 0.084, "Ru": 0.055, "O": 0.084}, "rms_displacement_along_one_axis_at_0_K_Å": {"Ca": 0.048, "Ru": 0.03, "O": 0.058}, "rms_displacement_by_axis_at_298_K_Å": {"Ca": {"a": 0.077, "b": 0.089, "c": 0.085}, "Ru": {"a": 0.057, "b": 0.055, "c": 0.053}, "O": {"a": 0.084, "b": 0.084, "c": 0.084}}}, "measured": ["Measured: Debye temperature 437 K (calorimetric, from the low-temperature T^3 heat capacity coefficient).", "Measured: Debye temperature 480 K (calorimetric, low-temperature heat capacity fit)."], "structure": {"cell": {"a": 19.454, "b": 5.374, "c": 5.548}, "sites": [["Ca", "4a", 0, 0.2338, 0], ["Ca", "8b", 0.1884, 0.2431, 0.1151], ["Ru", "8b", 0.0988, 0.2526, 0.5595], ["O", "4a", 0, 0.338, 0.5803], ["O", "8b", 0.0806, 0.0519, 0.2602], ["O", "8b", 0.1169, 0.4504, 0.8542], ["O", "8b", 0.1987, 0.1794, 0.5382]], "relaxed_in": "r²SCAN", "starting_structure": "a calculated one from the Materials Project"}, "ground_state": {"method": "r²SCAN", "program": "dft", "energy_above_hull_meV_per_atom": 8, "magnetic_order": "ferromagnetic", "kind_of_order_is_decided_in_this_method": false}, "notes_on_the_results": {"notes": ["The zone's boundary is listed only where a wave doubles the cell. The softest mode there has 52% of its kinetic energy on Ru, 26% on O and 23% on Ca, and moves the atoms mostly along c.", "The spectrum has no gap wider than 6 cm⁻¹.", "It's calculated as a metal, without LO–TO splitting, so if the real crystal has a gap, the top of each band of modes may be too low.", "The forces are those of its calculated ferromagnetic order at 0 K.", "The remaining notes are on the crystal's structure and ground state.", "Learned potentials relaxed some other structures of this formula and put them higher, and DFT didn't calculate them, so one may still be lower.", "The magnetic order is undecided, since the lowest states are too close to rank with confidence.", "The ground state leaves out spin–orbit coupling, which is strong on Ru, and can change or remove the moments, and with them the order and any gap."]}, "run_times": {"this_property": ["r²SCAN single point, 168 runs (spin-polarised): from 45 s (24 atoms, 160 k-points) to 3.5 min (48 atoms, 80 k-points) on 16 vCPUs (AMD EPYC), summing to 6.5 h.", "phonopy, phonon spectrum and thermal properties from given force constants (24 atoms): 3 s on 4 vCPUs (AMD EPYC).", "phonopy, phonon density of states from given force constants (24 atoms): 2 s on 4 vCPUs (Intel Xeon).", "phonopy, phonon dispersion from given force constants (24 atoms): 1 s on 4 vCPUs (Intel Xeon).", "Together these used 103 vCPU-hours."]}}